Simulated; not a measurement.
{"material": "amorphous Si₅₆Ti₂₁Ca₁₃B₁₀ oxide", "family": "silicate glasses and oxynitrides", "design": {"base": "Si", "second": "B", "second_percent": 10, "third": "Ti", "third_percent": 21, "fourth": "Ca", "fourth_percent": 13, "nitrogen": 0}, "nominal_atomic_percent": {"B": 3.55, "Ca": 4.61, "O": 64.54, "Si": 19.86, "Ti": 7.45}, "method": "The learned potential PET-MAD-S 1.6 cooled 6 melts of about 101 atoms (starting temperature 4100 to 4400 K) at 110 to 120 K/ps, with its pressure corrected to DFT's, to 45% of their starting temperature, and then to 300 K in a few ps. r²SCAN+rVV10 then relaxed each glass's atoms and volume at 0 K. Springs kept the hot anions from pairing. So fast a quench leaves more disorder than a real glass has, and the composition may really crystallise or unmix. VASP then calculated the cells in r²SCAN+rVV10 at one k-point, without spin. A learned potential proposes how the ions follow a strain or a field, and directions in which it slides are pinned. That can leave one cell's modulus a fifth too high. The moduli are Voigt's averages, an upper bound. Neighbours are counted within 1.32 times the cation's usual distance to its three nearest anions, and their means are over the cations. The mean bond length averages each kind of bond's median. The formation energy is from the elements' crystals and molecules, with no correction. The electrons' responses are plain r²SCAN's. The spectrum is of independent electrons on a finer mesh, with the empty bands raised by HSE06's shift. Tauc's line is fitted where α is 30,000 to 200,000 per cm, and no gap is given where it ends well below the cells' lowest transitions. The index is at 633 nm, from ε∞ in a finite field, with that spectrum's dispersion.", "check_against_measurements": {"summary": "Against measurements on dense films and bulk glasses of oxides and oxynitrides, this method's mean error, and its root-mean-square error in a change, were: density 1% low and 5% (45 cases); Young's modulus 18% low and 21% (29 cases); index 1% high and 3% (34 cases); dielectric constant κ 3% low and 37% (76 cases); Tauc gap 13% low and 23% (31 cases, and 1 with no value). Over amorphous materials of all sorts, they were 1% high and 2% for 50 bond lengths, and 1% high and 13% for 53 coordination numbers. No formation energy or thermal conductivity was compared.", "properties": {"density": {"bar": "met", "least_change_taken_as_resolved": "12%"}, "Young's modulus": {"bar": "missed, with an error in a change of 21% (23% among films), against a bar of 11% and 64% for predicting no change", "least_change_taken_as_resolved": "26%"}, "refractive index": {"bar": "missed, with an error in a change of 4.1% among films, against a bar of 3.5% and 19% for predicting no change", "least_change_taken_as_resolved": "7%"}, "dielectric constant κ": {"bar": "missed, with an error in a change of 37% (45% among films), against a bar of 15% and 90% for predicting no change", "least_change_taken_as_resolved": "57%"}, "Tauc gap": {"bar": "missed, with an error in a change of 23%, against a bar of 9% and 39% for predicting no change", "least_change_taken_as_resolved": "26%"}, "mean bond length": {"bar": "missed, with an error in a change of 2.7% among films, against a bar of 2% and 22% for predicting no change", "least_change_taken_as_resolved": "4%"}, "mean coordination number": {"bar": "missed, with an error in a change of 13% (15% among films), against a bar of 10% and 69% for predicting no change", "least_change_taken_as_resolved": "17%"}}}, "density_g_per_cm3": {"mean": 2.601, "standard_error": 0.065, "cells": 6}, "youngs_modulus_gpa": {"mean": 63.752, "standard_error": 5.476, "cells": 6}, "refractive_index": {"mean": 1.681, "standard_error": 0.021, "cells": 4}, "static_dielectric_constant": {"mean": 7.331, "standard_error": 0.528, "cells": 4}, "tauc_gap_ev": {"mean": 4.574, "standard_error": 0.116, "cells": 4}, "mean_coordination": {"mean": 4.372, "standard_error": 0.067, "cells": 6}, "mean_bond_length_angstrom": {"mean": 1.809, "standard_error": 0.011, "cells": 6}, "formation_energy_ev_per_atom": {"mean": -3.034, "standard_error": 0.01, "cells": 6}, "neighbours": {"B": {"O": {"number": 3.136, "median_distance_angstrom": 1.37}}, "Ca": {"O": {"number": 6.25, "median_distance_angstrom": 2.439}}, "O": {"B": {"number": 0.176, "median_distance_angstrom": 1.37}, "Ca": {"number": 0.448, "median_distance_angstrom": 2.439}, "Si": {"number": 1.233, "median_distance_angstrom": 1.623}, "Ti": {"number": 0.547, "median_distance_angstrom": 1.854}}, "Si": {"O": {"number": 4.017, "median_distance_angstrom": 1.623}}, "Ti": {"O": {"number": 4.756, "median_distance_angstrom": 1.854}}}, "spectrum": {"note": "Near and below the gap it includes the defect states that so fast a quench leaves.", "photon_energy_ev": [3.6, 4.1, 4.6, 5.1, 5.6, 6.1, 6.6, 7.1, 7.6], "epsilon_2": [0.0, 0.001, 0.037, 0.27, 0.744, 1.42, 1.59, 1.43, 1.478]}, "notes_on_the_results": {"remarks": ["HSE06's highest filled and lowest empty levels at Γ, which may be a defect's, lie 4.34, 4.34, 4.12, 4.50 eV apart in the cells. It puts the six levels on each side of the gap 1.30 eV further apart, on average, than r²SCAN does.", "Tauc's line is fitted to the cells' mean r²SCAN spectrum of independent electrons, raised by that much, where α is 30,000 to 200,000 cm⁻¹. α first reaches 10,000 cm⁻¹ at 4.80 eV and 100,000 cm⁻¹ at 5.60 eV.", "The cells' own indices are 1.717, 1.637, 1.716, 1.651, and those cells' mean density is 2.665 g/cm³."]}, "run_times": ["melt and quench on the learned potential PET-MAD-S 1.6, 6 runs (99 to 104 atoms): 8,684 to 13,304 s each on 4 vCPUs (AMD EPYC).", "r²SCAN+rVV10 relaxation in VASP, 6 runs (99 to 104 atoms): 479 to 847 s each on 16 vCPUs (AMD EPYC, Intel Xeon).", "r²SCAN response to a field in VASP, 4 runs (99 to 102 atoms): 1,122 to 1,382 s each on 16 vCPUs (AMD EPYC, Intel Xeon).", "r²SCAN+rVV10 force constants in VASP, 4 runs (99 to 102 atoms): 485 to 1,128 s each on 16 vCPUs (AMD EPYC, Intel Xeon).", "r²SCAN+rVV10 elastic constants in VASP, 6 runs (99 to 104 atoms): 846 to 1,558 s each on 16 vCPUs (AMD EPYC, Intel Xeon).", "HSE06 levels in VASP, 4 runs (99 to 102 atoms): 137 to 180 s each on 16 vCPUs (AMD EPYC, Intel Xeon).", "r²SCAN optical spectrum in VASP, 4 runs (99 to 102 atoms): 475 to 1,116 s each on 16 vCPUs (AMD EPYC, Intel Xeon).", "r²SCAN response to a field in VASP (again, by damped steps, as the Born charges had missed their sum rule) (101 atoms): 3,281 s on 16 vCPUs (AMD EPYC)."]}